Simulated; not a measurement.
{"property": "binding energies and charge levels of a defect pair", "host": "β-Ga₂O₃", "formula": "Ga2O3", "space_group": "C2/m", "defect": "Hf on a site of Ga next to Hf on a site of Ga", "symbol": "Hf_Ga–Hf_Ga", "method": "The defects' values and the gaps are calculated by DFT, and not measured. The main ones are the hybrid HSE06's, with PBE0's and r²SCAN's beside them where those were obtained. The program is the DFT code, a plane-wave PAW code, at 420 eV, with one mean-value k-point in each supercell. In every functional the cell is held at r²SCAN's lattice, and the host's sites and the distances between them are r²SCAN's. At each charge r²SCAN relaxed many starts in the small cell (sites, bonds made or broken, spins and random moves), and the best of those in the main cell. HSE06 then relaxed the best few at the charges that might be stable, with further starts where a carrier might settle on one atom. PBE0, whose gap is wider, relaxed HSE06's lowest states again. Charged cells have Kumagai and Oba's correction (Phys. Rev. B 89, 195205), by our own code, with the static permittivity. Band edges are the perfect crystal's in the same functional, a hybrid's from a coarse mesh plus r²SCAN's change to a fine one, and they aren't shifted to the measured gap. As a check of the size, r²SCAN's lowest structures were relaxed again in the large cell. There is no spin–orbit coupling, dispersion term or vibrational energy. Each run's spin is collinear and fixed. Open shells with no net spin were tried only on dangling bonds in a covalent crystal, or where some moments had turned over by themselves. Holes on separate anions were mostly tried only with parallel spins, so their net spin is undecided.", "known_error": "Against 60 measured levels of pairs, most of them in Si and none a deep one in an oxide, this method's HSE06 missed by 0.09 eV on average and by at most 0.42, so close levels or spins may be in the wrong order, and 14 of the 60 came out metastable or at or beyond a band's edge. Against 18 measured binding energies HSE06 missed by 0.21 eV on average and by at most 0.74, nearly always binding too strongly. Other functionals' values weren't checked against measurements. Levels in wide-gap oxides and nitrides are probably less sure, since they move with the share of exact exchange. The large cell moved about 95% of r²SCAN's levels and bindings by 0.09 eV or less, though it tends to move a layered host's further. Searching 61 defects again, with three times the random moves, found a lower state in HSE06 for 5 of them, by 0.2 to 0.5 eV, and at 7 of 183 stable charges.", "definitions": "The two parts are nearest neighbours of their kinds of site, and an interstitial lies beside its partner or on an atom beside it. A binding energy is the separate parts' energy less the pair's, so it's positive where they attract. At a fixed charge the parts share it in the cheapest way that their counted states allow, which may leave a hole (h⁺) or an electron (e⁻) to the crystal. At a given Fermi level each has its own stable charge, and electrons come and go at that level. A neutral defect is the lowest of its neutral state and its charged ones with their carriers given to the crystal, at the band's edge or self-trapped. Each charge has the lowest sites, shape and spin that were found for it, so a level may join states on unlike sites. Levels are thermodynamic. Stable charges, structures and unlabelled values are HSE06's. A level at or just beyond an edge is of a localised state, and may lie inside the real gap, above all where HSE06's is too narrow. Another functional's values are for the same charges, from its own valence band, and may lie outside its own gap. They're left out where no such state was obtained in it, or its lowest isn't counted. A state isn't counted if a carrier has over 30% of its weight spread on the far half of the atoms, so shallow, hydrogen-like levels are missing, and such a donor or acceptor shows as charged across the gap. Nor is one in which the host breaks down at an extreme charge, by joining its anions with more holes than the parts bring or by further atoms leaving their sites, though most that have a milder charge's shape do count, as do most pairs with v_O at +2. Such states weren't searched in full. A state's energy is its cell's less the perfect cell's, with its electrons exchanged at the valence band's top and no reservoir for its atoms. Its nearest atoms are in Å from its middle. An atom's moment is the spin in its share of the cell, which can be a neighbour's dangling bond's. A small v is a vacancy.", "band_gap_eV": {"HSE06": 4.18, "PBE0": 4.9, "r2SCAN": 3.03}, "binding_energies": {"at_fixed_charge": [{"reaction": "Hf_Ga(+1) + Hf_Ga(+1) → Hf_Ga–Hf_Ga(+2)", "binding_eV": {"HSE06": -0.32, "PBE0": -0.32, "r2SCAN": -0.3, "r2SCAN_in_the_large_cell": -0.25}}], "by_fermi_level_in_HSE06": [{"fermi_level": "the host's own trapped hole's", "reaction": "Hf_Ga(+1) + Hf_Ga(+1) → Hf_Ga–Hf_Ga(+2)", "binding_eV": {"HSE06": -0.32}}, {"fermi_level": "mid-gap", "reaction": "Hf_Ga(+1) + Hf_Ga(+1) → Hf_Ga–Hf_Ga(+2)", "binding_eV": {"HSE06": -0.32}}, {"fermi_level": "the conduction band's bottom", "reaction": "Hf_Ga(+1) + Hf_Ga(+1) → Hf_Ga–Hf_Ga(+2)", "binding_eV": {"HSE06": -0.32}}], "between_neutral_defects_in_HSE06": {"binding_eV": {"HSE06": -0.32}, "with_their_carriers_in_the_crystal": ["Hf_Ga–Hf_Ga(+2)", "Hf_Ga(+1)"]}}, "stable_charges_in_HSE06": [2], "charge_transition_levels": [], "parts_alone": {"Hf_Ga": {"stable_charges_in_HSE06": [1], "charge_transition_levels": []}}, "states": [{"method": "HSE06", "charge": 2, "stable_for_fermi_levels_eV": [0.0, 4.18], "net_spin_μB": 0, "structure": "One Hf lies on a 6-fold site of Ga, with 6 O at 2.00 to 2.17 Å. One Hf lies on a 6-fold site of Ga, with 6 O at 2.00 to 2.17 Å. Those two atoms are 3.29 Å apart.", "energy_eV": {"HSE06": -23890.326}, "of_which_Kumagai_Oba_correction_eV": 1.238, "nearest_atoms": ["Hf -0.91 -0.78 -1.13", "Hf 0.91 0.78 1.13", "O -0.53 -2.38 -2.27", "O 0.53 2.38 2.27", "O -2.90 -0.76 -1.41", "O 2.90 0.76 1.41", "O -0.54 0.85 -2.26", "O 0.54 -0.85 2.26", "O -1.09 0.75 0.39", "O 1.09 -0.75 -0.39", "O 1.01 2.29 -0.40", "O -1.01 -2.29 0.40"], "next_state_found": {"method": "HSE06", "higher_by_eV": {"HSE06": 0.07}, "net_spin_μB": 0, "structure": "One Hf lies on a 6-fold site of Ga, with 6 O at 1.99 to 2.18 Å. One Hf lies on a 6-fold site of Ga, with 6 O at 1.99 to 2.18 Å. Those two atoms are 3.21 Å apart."}}], "search": {"charges_tried": [0, 1, 2], "r2SCAN_relaxations_in_the_small_cell": 219, "r2SCAN_relaxations_in_the_main_cell": 11, "HSE06_relaxations": 2}, "host_crystal": {"lattice": "relaxed in r²SCAN", "primitive_cell_Å": ["0.0000 3.0389 0.0000", "-1.3883 0.0000 5.6397", "6.1273 -1.5195 0.0024"], "atoms_Å": ["Ga 0.7000 0.0000 1.6630", "Ga 4.0390 1.5195 3.9792", "Ga 3.9246 0.0000 1.0480", "Ga 0.8144 1.5195 4.5941", "O 1.1667 0.0000 3.4363", "O 3.5723 1.5195 2.2059", "O 2.0360 0.0000 0.3591", "O 2.7030 1.5195 5.2830", "O 5.0319 0.0000 4.2674", "O -0.2929 1.5195 1.3748"], "static_permittivity_in_r2SCAN_xx_yy_zz": [10.2, 10.4, 12.2], "supercells": {"small": {"atoms": 80, "nearest_image_Å": 9.5}, "main": {"atoms": 170, "nearest_image_Å": 12.6, "matrix": [[-2, -2, -1], [-4, 1, 0], [1, -1, -2]], "k_point": [0.23, -0.188, -0.083]}, "large": {"atoms": 340, "nearest_image_Å": 16.3}}}, "notes_on_the_results": {"notes_with_values_in_HSE06_unless_they_name_another_method": ["In HSE06 the host traps a hole by itself, 0.24 eV from the band's edge, so a further one that a defect holds no more than 0.05 eV deeper isn't counted."]}, "run_times": ["search of many r²SCAN relaxations, four at a time, in the small cell, 5 runs (80 atoms): 868 to 1,555 s each on 16 vCPUs (AMD EPYC).", "r²SCAN relaxation, in the main cell, 12 runs: 52 to 271 s each on 8 vCPUs (AMD EPYC).", "HSE06 band edges, in the primitive cell (10 atoms): 16 s on 32 vCPUs (AMD EPYC).", "r²SCAN band edges, in the primitive cell, 2 runs (10 atoms): 4 to 44 s each on 32 vCPUs (AMD EPYC).", "HSE06 relaxation, in the main cell, 3 runs: 7 s each on one H100.", "r²SCAN relaxation, in the large cell: 58 s on 32 vCPUs (AMD EPYC).", "r²SCAN relaxation, in the large cell: 6 s on one H100.", "PBE0 relaxation, in the main cell, 2 runs: 6 to 7 s each on one H100.", "PBE0 band edges, in the primitive cell (10 atoms): 13 s on 32 vCPUs (AMD EPYC)."]}